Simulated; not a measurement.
{"formula": "K3In(AsO4)2", "space_group": "C2/m", "property": "refractive index and optical absorption", "method": {"name": "r²SCAN by independent particles, moved to HSE06's gap, without excitons, local fields, phonons or spin–orbit coupling", "program": "dft", "known_error": "In our tests on 54 crystals with direct gaps over 1.2 eV, it missed the refractive index measured below the gap by 3% on average, while Abbe numbers were about a quarter too high, and absorption near the edge was often only half the measured."}, "notes": ["The remaining notes are on the crystal's structure and ground state.", "The gap in r²SCAN is typically 20 to 30% too narrow, by our tests."], "values": {"refractive_index_at_long_wavelengths": 1.68, "electronic_permittivity": 2.83, "refractive_index_at_589_nm": 1.7, "refractive_index_at_589_nm_by_polarisation": {"along b": 1.7, "nearly perpendicular to the ab plane": 1.7, "at 3° from a": 1.71}, "birefringence_at_long_wavelengths": 0.016, "birefringence_at_589_nm": 0.016, "abbe_number": 48, "onset_of_direct_absorption_at_1_per_μm_eV": 5.23, "onset_above_band_gap_eV": 0.6, "onset_of_direct_absorption_at_10_per_μm_eV": 5.97, "direct_absorption_at_589_nm_per_μm": 0, "efficiency_of_an_ideal_solar_cell_0.5_μm_thick_by_direct_absorption_percent": 0.0}, "structure": {"cell": {"a": 9.386, "b": 5.705, "c": 7.985, "beta": 89.91}, "sites": [["K", "2a", 0, 0, 0], ["K", "4i", 0.3041, 0, 0.7822], ["In", "2c", 0, 0, 0.5], ["As", "4i", 0.3475, 0, 0.2974], ["O", "4i", 0.227, 0, 0.4535], ["O", "4i", 0.269, 0, 0.1104], ["O", "8j", 0.0441, 0.2589, 0.6931]], "relaxed_in": "r²SCAN", "starting_structure": "a calculated one, made by putting other elements into a structure from the Materials Project or the Crystallography Open Database and relaxing it with the learned potential PET-OMat"}, "ground_state": {"method": "r²SCAN", "program": "dft", "energy_above_hull_meV_per_atom": 0, "magnetic_order": "none"}, "notes_on_the_results": {"notes": ["Every transition is moved up by 1.16 eV, which makes the least direct gap 4.94 eV, as in HSE06. The band gap in HSE06 is 4.62 eV, and without phonons nothing is absorbed between the two.", "The transition across r²SCAN's least direct gap, at Γ, is weak: its Kane energy 2|p|²/m is 0.40 eV, as a mean over polarisations. That is summed over the 2 transitions within about 0.03 eV of the lowest. The first transition at that point whose mean Kane energy is 1 eV or more lies 0.67 eV higher.", "Some polarisation reaches 1 per μm at 5.01 eV, and at 5.85 eV all of them do, a spread of 0.84 eV. The first polarisation lies along b and the last at 42° from c, 90° apart.", "Up to 12 eV, the mean ε₂, smoothed by 0.1 eV, has peaks of 2.5 at 8.5 eV, 2.9 at 10.3 eV and 2.7 at 11.3 eV.", "The onsets share the error of HSE06's gap. In our tests on crystals other than halides to which it gave 4 to 6 eV, HSE06 missed 14 measured band gaps by 0.4 eV on average, nearly always too narrow, and 28 edges of absorption by as much, either way."]}, "run_times": {"this_property": ["HSE06 single point with band energies (14 atoms, 24 k-points, bands at 2 k-points): 16 s on 16 vCPUs (Intel Xeon).", "r²SCAN single point with independent-particle optics (14 atoms, 75 k-points, 104 bands, k·p interpolation between the k-points): 65 s on 4 vCPUs (Intel Xeon).", "r²SCAN single point with independent-particle optics (14 atoms, 75 k-points, 1 k-point for the optics, 26 empty bands): 31 s on 4 vCPUs (Intel Xeon).", "Together these used 11 vCPU-minutes."]}}